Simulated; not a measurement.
{"formula": "K3AcNp2Se6", "space_group": "C2/m", "property": "relaxed structure and formation energy", "method": {"name": "r²SCAN+rVV10", "program": "dft", "known_error": "On compounds of Pa to Cm in our tests, with or without rVV10, it missed over 50 measured formation enthalpies by 0.07 to 0.08 eV per atom and 147 volumes by 2.2% on average."}, "notes": ["A learned potential took the relaxation's first steps, and DFT finished it. No distortion of lower symmetry was looked for, except any that an order of spins or orbitals brings, so the crystal may be unstable against one.", "The values with spin–orbit coupling rest on a further run, with no atom moved and the spins started along c. All the others leave it out. With Pa to Cm we haven't tested the coupling's effect on the formation energy against measurement, and it can differ much between functionals and between programs.", "The hull is built from a list of measured and predicted phases of these elements, in the same method. Most of those were relaxed by a learned potential and then loosely by DFT, which in a few left the potential's cell as it was.", "In our tests the cohesive energies of Th to Cm missed by up to 1 eV per atom.", "A label such as K1 counts that element's sites, in the structure's order.", "The formation energy is relative to bcc K, fcc Ac, α-Np and trigonal Se.", "Our list of phases has no other structure of this formula, so none was compared.", "A partly filled 5f shell has several states in r²SCAN, and a calculation can end in one that is up to 0.1 eV per atom above the lowest, with another gap and another ranking of the magnetic orders.", "The moments on neptunium are the spins alone, without the orbital moment, which opposes the spin and is usually as large or larger. The real moments on neptunium, and their order, may be quite different, or they may vanish.", "Actinium and neptunium have no stable isotopes, so this crystal is radioactive.", "With spin–orbit coupling a gap in r²SCAN+rVV10 is usually too narrow, so it needn't be nearer the real one than the gap without.", "r²SCAN+rVV10 can choose the wrong magnetic order, or give one to a crystal that really has none."], "values": {"formation_energy_eV_per_atom": -1.897, "energy_above_hull_meV_per_atom": 7, "cohesive_energy_eV_per_atom": 4.62, "band_gap_eV": 0.94, "gap_is_direct": false, "least_direct_gap_eV": 1.02, "density_g_per_cm3": 5.67, "volume_Å3_per_atom": 31.56, "magnetic_order": "ferromagnetic", "kind_of_order_is_decided_in_this_method": true, "net_moment_μB_per_formula_unit": 8.0, "formation_energy_with_spin_orbit_eV_per_atom": -1.861, "band_gap_with_spin_orbit_eV": 0.7, "dimensions_of_bonding": 3, "is_polar": false, "nearest_neighbours_Å": {"Np–Se": 2.95, "Ac–Se": 3.09, "K–Se": 3.26}, "neighbours": {"K1": "6 Se (4 at 3.26 and 2 at 3.35 Å) [KSe₆ octahedron, angles 81 to 99°]", "K2": "6 Se at 3.27 to 3.37 Å [KSe₆ octahedron, angles 81 to 98°]", "Ac": "6 Se (4 at 3.09 and 2 at 3.10 Å) [AcSe₆ octahedron, angles 85 to 95°]", "Np": "6 Se (1 at 2.95, 3 at 2.98 and 2 at 2.99 Å) [NpSe₆ octahedron, angles 85 to 95°]", "Se1": "2 Np at 2.99 Å, 1 Ac at 3.10 Å and 3 K (1 at 3.27 and 2 at 3.37 Å)", "Se2": "3 Np (1 at 2.95 and 2 at 2.98 Å) and 3 K at 3.35 Å", "Se3": "1 Np at 2.98 Å, 2 Ac at 3.09 Å and 3 K (2 at 3.26 and 1 at 3.36 Å)"}, "lowest_mixture_of_other_formulas": [{"formula": "KNpSe2", "space_group": "R-3m", "share_of_atoms": 0.667, "formation_energy_eV_per_atom": -1.807, "structure_is_from": "Alexandria"}, {"formula": "KAcSe2", "space_group": "R-3m", "share_of_atoms": 0.333, "formation_energy_eV_per_atom": -2.096, "structure_is_by_analogy": true}], "energy_above_that_mixture_meV_per_atom": 7}, "structure": {"cell": {"a": 19.721, "b": 4.384, "c": 9.122, "beta": 106.2}, "sites": [["K", "2a", 0, 0, 0], ["K", "4i", 0.3344, 0, 0.6677], ["Ac", "2c", 0, 0, 0.5], ["Np", "4i", 0.3311, 0, 0.163], ["Se", "4i", 0.1635, 0, 0.6111], ["Se", "4i", 0.1753, 0, 0.0615], ["Se", "4i", 0.4888, 0, 0.2562]], "relaxed_in": "r²SCAN+rVV10", "before_relaxation": {"source": "a calculated one from the Alexandria database", "space_group": "C2/m", "cell": {"a": 19.93, "b": 4.382, "c": 9.216, "beta": 107.16}, "sites": [["K", "2a", 0, 0, 0], ["K", "4i", 0.3344, 0, 0.6686], ["Ac", "2c", 0, 0, 0.5], ["Np", "4i", 0.3302, 0, 0.1621], ["Se", "4i", 0.1635, 0, 0.6172], ["Se", "4i", 0.177, 0, 0.0554], ["Se", "4i", 0.4868, 0, 0.2562]]}}, "notes_on_the_results": {"notes": ["Through its 6 Se, Ac shares edges with 2 Ac and 4 Np. Through its 6 Se, Np shares edges with 2 Ac and 4 Np. That count leaves out K.", "The band gap is indirect, from Γ to the zone-boundary point k = (1, 0, 0). Both edges of the gap belong to the majority spin. The least direct gap within one spin lies at the zone-boundary point k = (1, 0, 0). r²SCAN puts the filled 5f levels of neptunium too high and the empty ones too low, so the real gap may be much wider than r²SCAN's. Here k is in the reciprocal axes of the conventional cell."]}, "run_times": {"relaxation_and_ground_state": ["The learned potential PET-OMat, first guess at the structure, which DFT may not use (12 atoms): 15 s on 4 vCPUs (AMD EPYC).", "r²SCAN+rVV10 single point (12 atoms, 24 k-points, spin-polarised): 5.1 min on 4 vCPUs (Intel Xeon).", "r²SCAN+rVV10 single point, 18 runs (spin-polarised): from 27 s (24 atoms, 40 k-points, light settings) to 11 min (48 atoms, 16 k-points, light settings) on 16 vCPUs, summing to 39 min.", "r²SCAN+rVV10 relaxation, with its SCF unconverged (12 atoms, 60 k-points, spin-polarised): 3.5 min on 16 vCPUs (Intel Xeon).", "r²SCAN+rVV10 relaxation, 4 runs (spin-polarised): from 1.9 min (24 atoms, 30 k-points, 2 steps) to 29 min (12 atoms, 60 k-points, 6 steps) on 16 vCPUs, summing to 38 min.", "r²SCAN+rVV10 single point with band energies, 3 runs (12 atoms, spin-polarised): from 37 s (36 k-points, bands at 12 k-points) to 2.7 min (120 k-points, bands at 10 k-points) on 16 vCPUs (AMD EPYC), summing to 4.3 min.", "r²SCAN+rVV10+SOC single point with band energies, 2 runs (12 atoms, 36 k-points): 6.2 min (bands at 12 k-points) and 13 min (with a search for the band edges over many further k-points) on 16 vCPUs (Intel Xeon).", "Together these used 28 vCPU-hours."]}}